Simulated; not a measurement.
{"material": "amorphous La₀.₇Si₀.₃O₁.₆₅ on monolayer MoSe₂", "family": "amorphous insulators on monolayer channels", "design": {"channel": "MoSe2", "host": "La", "guest": "Si", "share": 0.3, "nitrogen": 0}, "what": "one periodic stack of amorphous La₀.₇Si₀.₃O₁.₆₅ and monolayer MoSe₂, with two interfaces", "formula": "La30Mo12H8O75Se24Si13", "method": "A stack is periodic, with one perfect trigonal prismatic sheet of 12 formula units between the two faces of a film of the insulator. The film was melted and quenched alone by the learned potential PET-MAD, with every mass set to 25 u, and four hydrogens on each face, which extra anions balance (two H₂O in an oxide). Restraints kept it within 21 Å, the anions apart, and each hydrogen on an anion near its face. That potential, with D3's dispersion, laid the sheet on the film and set the stack's height. Then r²SCAN+rVV10 relaxed its atoms for up to about eight steps at Γ, and r²SCAN at one other k-point lined up the sheet and the film's middle by the potentials at their atoms. The insulator's edges are medians over 6 cells of the glass alone, which PET-MAD quenched and r²SCAN relaxed. They are from PBE0 with 1/ε∞ of exact exchange, in one snapshot of PET-MAD's zero-point and 300 K vibrations. The sheet is cut from the 2H crystal, as r²SCAN+rVV10 relaxes that. Its edges are the free sheet's in HSE06, each moved as spin–orbit coupling moves r²SCAN's. The code is our DFT code, but for the crystal, the spin–orbit shifts and the glass's ε∞, which are VASP's.", "check_against_measurements": {"summary": "This method failed its check, against 20 barriers for holes by photoemission on MoS₂ and WS₂ of one or more layers. A change of insulator was 1.31 eV off (root mean square), where 0.5 was allowed and predicting no change gives 1.28. The values were 1.0 eV off, and the worst, one each of TiO₂ and ZnO, 2.5 eV. Three changes of channel on silica were 0.95 eV off, against 0.57. Six conduction edges by internal photoemission were from 0.4 eV too low to 1.4 eV too high. These figures are from before hydrogen was tethered to the anions in the melt. The channel's gap, which the barrier for electrons subtracts, is unchecked, as are the density, the permittivity and the bonds.", "properties": {}}, "caveats": ["The barriers rest on the dipoles of the film's faces, which the potential and the assumed amount of hydrogen set, and the standard errors leave that out. The potential feels no long-range field, and nothing keeps a film unpolarised. So a stack's barriers are for the film's middle, between faces whose own can differ by 2 eV. An insulator that is grown on a sheet may meet it quite differently, and its screening of the sheet's gap isn't included.", "A stack has a gap if r²SCAN gives it over 0.3 eV at its one k-point. The others are averaged in, and the mean is unsound if they are the majority.", "By our own rule, a cell is partly crystallised if its cations' strongest Bragg peak is over half a perfect crystal's. Glassy ones have 0.15 to 0.4 of it, and some lie between.", "The hybrid's gaps of these glasses can miss those of real films by about 2 eV either way. Silica's is 9.9 eV against a measured 8.9 (Afanas'ev and Stesmans, 2000).", "The quick quench leaves defects in some films, such as molecules of water, or silicon with under four anions."], "this_stack": {"electron_barrier_ev": 2.938, "hole_barrier_ev": 1.295, "r2scan_gap_at_one_k_point_ev": 1.973}, "mean_of_all_stacks": {"electron_barrier_ev": 3.182, "hole_barrier_ev": 1.05, "percent_with_a_gap": 100.0}, "partly_crystallised": false, "strongest_bragg_peak_of_the_cations": 0.237, "closest_pair_across_without_hydrogen": {"atoms": "Se–O", "angstrom": 2.95}, "hydrogens_on_no_anion": 0, "oxygens_with_two_or_more_hydrogens": 0, "silicons_with_under_four_anions": 0, "quench_ps": 14.7, "structure_from_learned_potential": {"lattice_angstrom": [[11.46, 0.0, 0.0], [-5.73, 9.924, 0.0], [0.0, 0.0, 26.06]], "sites_fractional": [["Mo", 0.1601, 0.6706, 0.0594], ["Se", 0.8245, 0.334, 0.998], ["Se", 0.8279, 0.3354, 0.1244], ["Mo", 0.3266, 0.0018, 0.0608], ["Se", 0.9928, 0.6688, 0.9964], ["Se", 0.9955, 0.6695, 0.124], ["Mo", 0.1612, 0.169, 0.0601], ["Se", 0.8282, 0.8356, 0.9977], ["Se", 0.8289, 0.8359, 0.1246], ["Mo", 0.3278, 0.5021, 0.0598], ["Se", 0.9929, 0.1668, 0.9969], ["Se", 0.9955, 0.1695, 0.124], ["Mo", 0.4945, 0.8359, 0.0607], ["Se", 0.1583, 0.5007, 0.9967], ["Se", 0.1591, 0.5028, 0.1213], ["Mo", 0.4948, 0.3377, 0.0611], ["Se", 0.1613, 0.0019, 0.9968], ["Se", 0.1609, 0.003, 0.124], ["Mo", 0.6625, 0.669, 0.0616], ["Se", 0.3288, 0.3361, 0.9962], ["Se", 0.3267, 0.3368, 0.1238], ["Mo", 0.8283, 0.0022, 0.0612], ["Se", 0.4983, 0.6701, 0.9979], ["Se", 0.4926, 0.6678, 0.1242], ["Mo", 0.6603, 0.168, 0.0615], ["Se", 0.3293, 0.8374, 0.9965], ["Se", 0.3267, 0.8345, 0.1238], ["Mo", 0.8279, 0.503, 0.061], ["Se", 0.4938, 0.1704, 0.999], ["Se", 0.4933, 0.1691, 0.1244], ["Mo", 0.9952, 0.8355, 0.0606], ["Se", 0.6619, 0.5036, 0.9977], ["Se", 0.6614, 0.5026, 0.125], ["Mo", 0.992, 0.3328, 0.0601], ["Se", 0.6619, 0.0023, 0.9978], ["Se", 0.6604, 0.001, 0.1247], ["O", 0.337, 0.2751, 0.2636], ["O", 0.6924, 0.3631, 0.46], ["Si", 0.3547, 0.0666, 0.7706], ["O", 0.695, 0.8256, 0.373], ["O", 0.7778, 0.1731, 0.4699], ["La", 0.6993, 0.2605, 0.8335], ["La", 0.494, 0.8782, 0.8471], ["O", 0.4941, 0.4578, 0.7787], ["La", 0.7412, 0.9988, 0.7323], ["La", 0.9582, 0.1458, 0.6305], ["Si", 0.9671, 0.4127, 0.3481], ["O", 0.3145, 0.8657, 0.4181], ["Si", 0.6798, 0.7467, 0.3187], ["O", 0.4991, 0.3398, 0.6934], ["Si", 0.3471, 0.2976, 0.4189], ["O", 0.1359, 0.4424, 0.5308], ["O", 0.852, 0.6314, 0.6483], ["La", 0.1113, 0.0631, 0.526], ["O", 0.5113, 0.0068, 0.5745], ["O", 0.3479, 0.6296, 0.4788], ["O", 0.8564, 0.3692, 0.5807], ["O", 0.4833, 0.4409, 0.4341], ["O", 0.9115, 0.3918, 0.8758], ["O", 0.9412, 0.4726, 0.6969], ["Si", 0.9547, 0.3424, 0.7133], ["O", 0.1865, 0.1884, 0.6096], ["La", 0.8943, 0.6369, 0.7491], ["O", 0.9236, 0.775, 0.389], ["O", 0.0785, 0.3551, 0.677], ["La", 0.7085, 0.0081, 0.5325], ["O", 0.9848, 0.8784, 0.6089], ["La", 0.1279, 0.7245, 0.3703], ["O", 0.2776, 0.324, 0.3685], ["Si", 0.7573, 0.7901, 0.8044], ["O", 0.6044, 0.7366, 0.8291], ["O", 0.3356, 0.669, 0.7936], ["O", 0.5152, 0.6304, 0.6496], ["O", 0.6416, 0.2777, 0.3493], ["O", 0.0107, 0.0762, 0.7078], ["La", 0.1001, 0.5303, 0.62], ["O", 0.4526, 0.1361, 0.5037], ["O", 0.1265, 0.514, 0.337], ["O", 0.3615, 0.0212, 0.7117], ["La", 0.3998, 0.3958, 0.6266], ["O", 0.6273, 0.1535, 0.2604], ["Si", 0.5439, 0.3622, 0.753], ["La", 0.0704, 0.1523, 0.7914], ["O", 0.9656, 0.324, 0.3979], ["O", 0.7242, 0.7664, 0.7413], ["O", 0.8174, 0.2136, 0.6899], ["Si", 0.9625, 0.8782, 0.3375], ["O", 0.0926, 0.7936, 0.6786], ["La", 0.4746, 0.818, 0.6299], ["O", 0.7702, 0.6514, 0.4655], ["O", 0.2814, 0.6532, 0.6752], ["O", 0.0901, 0.6017, 0.4487], ["O", 0.3526, 0.9527, 0.8075], ["O", 0.6857, 0.0808, 0.3503], ["O", 0.0478, 0.8404, 0.4792], ["O", 0.2307, 0.3599, 0.8351], ["O", 0.9777, 0.3158, 0.7728], ["La", 0.848, 0.0676, 0.4043], ["Si", 0.298, 0.5496, 0.5329], ["La", 0.2622, 0.1093, 0.324], ["O", 0.7043, 0.4143, 0.755], ["O", 0.4814, 0.217, 0.7846], ["O", 0.6599, 0.0578, 0.8024], ["O", 0.5191, 0.8551, 0.7181], ["La", 0.4883, 0.8527, 0.3545], ["La", 0.5487, 0.3832, 0.5152], ["O", 0.7283, 0.9455, 0.6318], ["La", 0.4753, 0.6379, 0.7381], ["O", 0.6126, 0.4144, 0.8705], ["O", 0.3432, 0.6345, 0.8917], ["O", 0.6254, 0.4912, 0.5911], ["La", 0.9038, 0.3948, 0.4919], ["O", 0.3905, 0.6316, 0.3761], ["O", 0.0683, 0.638, 0.7875], ["La", 0.1836, 0.036, 0.6706], ["O", 0.8687, 0.3059, 0.3042], ["La", 0.3854, 0.5037, 0.2982], ["O", 0.9404, 0.0976, 0.5454], ["La", 0.4476, 0.4898, 0.8632], ["La", 0.5547, 0.1233, 0.4283], ["La", 0.2235, 0.7846, 0.5011], ["O", 0.5655, 0.758, 0.2869], ["Si", 0.9036, 0.796, 0.4526], ["La", 0.7094, 0.494, 0.386], ["La", 0.258, 0.7771, 0.7382], ["O", 0.6231, 0.5863, 0.3272], ["O", 0.2426, 0.2489, 0.4667], ["O", 0.8713, 0.9168, 0.4623], ["Si", 0.707, 0.2081, 0.3151], ["O", 0.2886, 0.5048, 0.2296], ["O", 0.8218, 0.7003, 0.8214], ["O", 0.2665, 0.9858, 0.571], ["O", 0.8571, 0.9541, 0.8094], ["O", 0.6235, 0.7808, 0.5393], ["O", 0.0561, 0.6925, 0.5816], ["O", 0.5654, 0.087, 0.8918], ["O", 0.3828, 0.9785, 0.3165], ["O", 0.0154, 0.0313, 0.3548], ["O", 0.0912, 0.8737, 0.3148], ["O", 0.4857, 0.2271, 0.5953], ["O", 0.5963, 0.9235, 0.4436], ["O", 0.3877, 0.481, 0.5463], ["La", 0.7228, 0.7308, 0.6081], ["Si", 0.4278, 0.0855, 0.5639], ["La", 0.5779, 0.7099, 0.4543], ["O", 0.3864, 0.186, 0.4008], ["O", 0.3067, 0.669, 0.5701], ["La", 0.7194, 0.3744, 0.6427], ["Si", 0.999, 0.7484, 0.6262], ["O", 0.8358, 0.8152, 0.2979], ["O", 0.9114, 0.5153, 0.3604], ["O", 0.2189, 0.0789, 0.7698], ["La", 0.2061, 0.4673, 0.4191], ["La", 0.1323, 0.5055, 0.8352], ["H", 0.436, 0.0135, 0.2855], ["H", 0.6788, 0.1638, 0.2299], ["H", 0.2365, 0.507, 0.2008], ["H", 0.3219, 0.2822, 0.2276], ["H", 0.6953, 0.5009, 0.8678], ["H", 0.9004, 0.406, 0.9116], ["H", 0.5236, 0.1033, 0.9209], ["H", 0.33, 0.6297, 0.9283]]}, "structure_after_r2scan": {"lattice_angstrom": [[11.46, 0.0, 0.0], [-5.73, 9.924, 0.0], [0.0, 0.0, 26.06]], "sites_fractional": [["Mo", 0.1674, 0.7336, 0.0697], ["Se", 0.8338, 0.4003, 0.0064], ["Se", 0.8351, 0.4002, 0.1339], ["Mo", 0.3353, 0.0671, 0.0698], ["Se", 0.0008, 0.7336, 0.006], ["Se", 0.0015, 0.7333, 0.134], ["Mo", 0.1687, 0.234, 0.0695], ["Se", 0.8348, 0.9001, 0.0065], ["Se", 0.8351, 0.8998, 0.1345], ["Mo", 0.335, 0.5677, 0.0695], ["Se", 0.0011, 0.2328, 0.0059], ["Se", 0.0033, 0.2348, 0.1339], ["Mo", 0.5018, 0.9001, 0.0705], ["Se", 0.1664, 0.5666, 0.006], ["Se", 0.168, 0.5671, 0.1331], ["Mo", 0.502, 0.4, 0.0693], ["Se", 0.1679, 0.0663, 0.0061], ["Se", 0.1688, 0.0677, 0.1336], ["Mo", 0.6681, 0.7339, 0.0706], ["Se", 0.3357, 0.4008, 0.0054], ["Se", 0.3358, 0.4016, 0.133], ["Mo", 0.8363, 0.0668, 0.0705], ["Se", 0.5039, 0.7359, 0.0066], ["Se", 0.4998, 0.732, 0.1345], ["Mo", 0.6681, 0.2335, 0.07], ["Se", 0.3356, 0.9001, 0.0063], ["Se", 0.3342, 0.9, 0.1339], ["Mo", 0.8348, 0.5672, 0.07], ["Se", 0.5021, 0.2331, 0.0058], ["Se", 0.5013, 0.2337, 0.1337], ["Mo", 0.0013, 0.8999, 0.0702], ["Se", 0.6688, 0.5683, 0.0061], ["Se", 0.6675, 0.5661, 0.1339], ["Mo", 0.001, 0.3996, 0.0697], ["Se", 0.6698, 0.0667, 0.0069], ["Se", 0.6692, 0.067, 0.1338], ["O", 0.3466, 0.2711, 0.2595], ["O", 0.688, 0.3436, 0.4574], ["Si", 0.35, 0.0439, 0.7683], ["O", 0.6979, 0.8114, 0.367], ["O", 0.7775, 0.1558, 0.4658], ["La", 0.6864, 0.2346, 0.8361], ["La", 0.4859, 0.8528, 0.8442], ["O", 0.4889, 0.433, 0.7766], ["La", 0.736, 0.9799, 0.7312], ["La", 0.9567, 0.1249, 0.6284], ["Si", 0.9678, 0.3984, 0.3444], ["O", 0.3165, 0.8479, 0.4144], ["Si", 0.6826, 0.7309, 0.3132], ["O", 0.5052, 0.3201, 0.6915], ["Si", 0.3473, 0.2842, 0.4138], ["O", 0.1356, 0.4242, 0.5256], ["O", 0.8476, 0.6089, 0.6457], ["La", 0.1153, 0.0473, 0.5228], ["O", 0.503, 0.9781, 0.5656], ["O", 0.3523, 0.6093, 0.4753], ["O", 0.8579, 0.3457, 0.5773], ["O", 0.484, 0.4271, 0.4297], ["O", 0.9022, 0.3675, 0.8778], ["O", 0.9386, 0.4531, 0.694], ["Si", 0.9522, 0.323, 0.7109], ["O", 0.1885, 0.1697, 0.6073], ["La", 0.8893, 0.615, 0.7474], ["O", 0.9285, 0.7632, 0.3832], ["O", 0.076, 0.3349, 0.6747], ["La", 0.7113, 0.9881, 0.5282], ["O", 0.9818, 0.8556, 0.6063], ["La", 0.1301, 0.7113, 0.3667], ["O", 0.2802, 0.3124, 0.3629], ["Si", 0.7541, 0.7703, 0.8027], ["O", 0.6012, 0.7164, 0.8279], ["O", 0.3304, 0.6436, 0.7931], ["O", 0.514, 0.6099, 0.6472], ["O", 0.6411, 0.2627, 0.346], ["O", 0.007, 0.0542, 0.7057], ["La", 0.1002, 0.5089, 0.6166], ["O", 0.438, 0.1132, 0.4994], ["O", 0.1263, 0.4993, 0.3317], ["O", 0.3572, 0.9981, 0.7096], ["La", 0.4015, 0.3755, 0.6247], ["O", 0.6281, 0.1492, 0.2556], ["Si", 0.5434, 0.3398, 0.7517], ["La", 0.0663, 0.1304, 0.7896], ["O", 0.9669, 0.3075, 0.3933], ["O", 0.7201, 0.7455, 0.7398], ["O", 0.8143, 0.1929, 0.688], ["Si", 0.9658, 0.8642, 0.3314], ["O", 0.089, 0.7704, 0.6764], ["La", 0.4733, 0.7986, 0.6268], ["O", 0.7732, 0.6388, 0.459], ["O", 0.2804, 0.6326, 0.6721], ["O", 0.0934, 0.5859, 0.4459], ["O", 0.3459, 0.9297, 0.8058], ["O", 0.6876, 0.0665, 0.3439], ["O", 0.0506, 0.825, 0.4743], ["O", 0.2223, 0.3381, 0.8346], ["O", 0.9764, 0.2979, 0.7706], ["La", 0.8488, 0.0518, 0.3988], ["Si", 0.2984, 0.5289, 0.5293], ["La", 0.2664, 0.0967, 0.3189], ["O", 0.703, 0.3926, 0.7585], ["O", 0.478, 0.1934, 0.7829], ["O", 0.6549, 0.0382, 0.8035], ["O", 0.5143, 0.8346, 0.7174], ["La", 0.4917, 0.8383, 0.3498], ["La", 0.5391, 0.3598, 0.5118], ["O", 0.7235, 0.9248, 0.6285], ["La", 0.4736, 0.6176, 0.7352], ["O", 0.5951, 0.385, 0.8763], ["O", 0.3392, 0.612, 0.8936], ["O", 0.623, 0.4699, 0.587], ["La", 0.9036, 0.3775, 0.4891], ["O", 0.3913, 0.615, 0.3707], ["O", 0.0651, 0.617, 0.7858], ["La", 0.1796, 0.0127, 0.6678], ["O", 0.8694, 0.2947, 0.2997], ["La", 0.3853, 0.4934, 0.2941], ["O", 0.9417, 0.0765, 0.5433], ["La", 0.4398, 0.4698, 0.8601], ["La", 0.5554, 0.1072, 0.4257], ["La", 0.2266, 0.7672, 0.4981], ["O", 0.5686, 0.7417, 0.2807], ["Si", 0.9077, 0.7832, 0.4468], ["La", 0.7082, 0.4776, 0.3829], ["La", 0.2542, 0.7537, 0.7354], ["O", 0.6232, 0.5704, 0.3229], ["O", 0.2425, 0.236, 0.4615], ["O", 0.8764, 0.905, 0.4563], ["Si", 0.7074, 0.1961, 0.3109], ["O", 0.2771, 0.5299, 0.2304], ["O", 0.8205, 0.6825, 0.82], ["O", 0.2629, 0.9651, 0.5695], ["O", 0.8513, 0.9346, 0.8077], ["O", 0.6266, 0.7607, 0.5341], ["O", 0.0529, 0.669, 0.5792], ["O", 0.545, 0.057, 0.8951], ["O", 0.3849, 0.9638, 0.3121], ["O", 0.016, 0.0174, 0.3481], ["O", 0.0959, 0.8617, 0.3087], ["O", 0.4892, 0.2037, 0.5919], ["O", 0.5978, 0.9069, 0.4373], ["O", 0.3842, 0.4573, 0.5443], ["La", 0.7215, 0.7106, 0.6044], ["Si", 0.4235, 0.0628, 0.5596], ["La", 0.5808, 0.6921, 0.4489], ["O", 0.3865, 0.1723, 0.3959], ["O", 0.3071, 0.6482, 0.5667], ["La", 0.7199, 0.354, 0.6386], ["Si", 0.9956, 0.7252, 0.6238], ["O", 0.8384, 0.7981, 0.2918], ["O", 0.9124, 0.5002, 0.3587], ["O", 0.2161, 0.0592, 0.7676], ["La", 0.2064, 0.4523, 0.4155], ["La", 0.1233, 0.4835, 0.8334], ["H", 0.4375, 0.9984, 0.2809], ["H", 0.6729, 0.1327, 0.2277], ["H", 0.1864, 0.5117, 0.2365], ["H", 0.3565, 0.2681, 0.2228], ["H", 0.6801, 0.4695, 0.8758], ["H", 0.8921, 0.3923, 0.9123], ["H", 0.4811, 0.0682, 0.9154], ["H", 0.3251, 0.6092, 0.9301]]}, "definitions": "The barrier for holes is the channel's valence edge less the insulator's, and that for electrons is the insulator's conduction edge less the channel's. By our own rule, the glass's valence edge passes over one filled level for every 20 anions, which in oxides usually puts it 0.2 to 0.7 eV under the highest, and with nitrogen can put it further. Its conduction edge passes over up to as many empty levels that are spread over fewer than ten atoms.", "run_times": ["r²SCAN and HSE06 on the channel in our DFT code, 2 runs (3 to 12 atoms): 10 to 58 s each on 16 vCPUs (AMD EPYC).", "melt, quench and vibrations of the glass with PET-MAD, 6 runs (98 atoms): 1,743 to 2,119 s each on 4 vCPUs (AMD EPYC).", "r²SCAN relaxation of the glass in our DFT code, 6 runs (98 atoms): 202 to 848 s each on 16 vCPUs (AMD EPYC, Intel Xeon).", "levels of the glass in our DFT code, once with HSE06 and twice with dielectric-dependent PBE0, 6 runs (98 atoms): 207 to 514 s each on 16 vCPUs (AMD EPYC).", "melt and quench of the film with PET-MAD, 16 runs (126 atoms): 1,905 to 2,427 s each on 4 vCPUs (AMD EPYC).", "relaxation of the sheet on the film with PET-MAD and D3, 16 runs (162 atoms): 372 to 684 s each on 4 vCPUs (AMD EPYC).", "r²SCAN+rVV10 relaxation of the stack in our DFT code, 15 runs (162 atoms): 91 to 214 s each on 16 vCPUs (AMD EPYC, Intel Xeon).", "r²SCAN+rVV10 relaxation of the stack in our DFT code, with no result as it stopped with an error, 2 runs: 268 to 333 s each on 16 vCPUs (AMD EPYC)."]}